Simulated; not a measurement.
{"material": "Sn(100) on MoSi₂(001) (molybdenum disilicide structure)", "family": "metal films on silicides and a germanide", "design": {"metal": "Sn(100)", "substrate": "MoSi2(001)"}, "interface": "Sn(100) on MoSi₂(001) (molybdenum disilicide structure)", "metal_structure": "β-tin", "model": "A clean film on a clean face, at 0 K. It is strained to a common cell with at least six of its atoms to a layer, and never to a smaller one or a multiple of that, even where the two lattices match, so it usually meets the face at many different sites. The work of adhesion is the work to part them, or twice the metal's surface energy if that is less. The contact angle follows from it by the Young–Dupré equation.", "method": "r²SCAN+rVV10 with PAW at 450 eV, in the DFT code. The learned potential PET-MAD searched for the face's reconstruction and the film's placing, and DFT relaxed the lowest that it found, with the ceramic's lower half held and the film's outer layers rigid. There is no dipole correction. Each material's crystal and surface energy, and an insulator's band edges, were calculated once beforehand, and aren't among this design's timed runs.", "check_against_measurements": {"summary": "No measurement of wetting was found for these crystals, so the values are unchecked. On insulating oxides and halides, the same method's changes were 0.73 J/m² off, against 0.84 for predicting none.", "properties": {}}, "known_limit": "The work to part is the strained film's, while the metal's surface energy is the unstrained one. The contact angle, the cap on the work of adhesion and any interface energy therefore mix the two, and may be biased where the strain changes the film's area by over 5%, as it does in this cell. The size of that bias wasn't calculated.", "work_of_adhesion_J_per_m2": 1.19, "work_to_part_J_per_m2": 1.64, "work_to_part_before_sides_relax_J_per_m2": 1.82, "work_to_part_by_PET_MAD_J_per_m2": 0.98, "given_back_as_sides_relax_J_per_m2": {"film": 0.11, "ceramic": 0.07}, "contact_angle_degrees": 0, "metal_surface_energy_J_per_m2": 0.59, "ceramic_surface_energy_mean_of_both_faces_J_per_m2": 2.74, "first_layer_above_highest_ceramic_atom_angstrom": 2.46, "first_layer_to_nearest_ceramic_atom": {"Sn–Si": {"least_angstrom": 2.67, "mean_angstrom": 2.78, "film_atoms": 12, "film_atoms_near_the_least": 12, "near_means_within_angstrom": 0.35}, "Sn–Mo": {"least_angstrom": 3.17, "mean_angstrom": 3.99, "film_atoms": 12, "film_atoms_near_the_least": 2, "near_means_within_angstrom": 0.35}}, "in_the_top_angstrom_of_a_cell_of_the_bare_face": "1 Si", "area_angstrom2": 102.2, "film_principal_strains": [-0.0108, -0.0699], "angle_as_laid_between_film_shortest_in_plane_bond_and_face_shortest_repeat_degrees": 13.4, "k_mesh": [4, 2, 1], "crystals": ["MoSi₂ is indexed in I4/mmm, with a = 3.197 Å, c = 7.811 Å, as DFT relaxed it. It started from the Crystallography Open Database's entry 1010282, which PET-MAD relaxed first."], "structure_relaxed_by_PET_MAD": {"cell_angstrom": [[-6.393, 0.0, 0.0], [-3.197, -15.984, 0.0], [0.0, 0.0, 32.857]], "elements": ["Si", "Si", "Si", "Si", "Si", "Si", "Si", "Si", "Si", "Si", "Mo", "Mo", "Mo", "Mo", "Mo", "Mo", "Mo", "Mo", "Mo", "Mo", "Si", "Si", "Si", "Si", "Si", "Si", "Si", "Si", "Si", "Si", "Si", "Si", "Si", "Si", "Si", "Si", "Si", "Si", "Si", "Si", "Mo", "Mo", "Mo", "Mo", "Mo", "Mo", "Mo", "Mo", "Mo", "Mo", "Si", "Si", "Si", "Si", "Si", "Si", "Si", "Si", "Si", "Si", "Si", "Si", "Si", "Si", "Si", "Si", "Si", "Si", "Si", "Si", "Mo", "Mo", "Mo", "Mo", "Mo", "Mo", "Mo", "Mo", "Mo", "Mo", "Si", "Si", "Si", "Si", "Si", "Si", "Si", "Si", "Si", "Si", "Sn", "Sn", "Sn", "Sn", "Sn", "Sn", "Sn", "Sn", "Sn", "Sn", "Sn", "Sn", "Sn", "Sn", "Sn", "Sn", "Sn", "Sn", "Sn", "Sn", "Sn", "Sn", "Sn", "Sn", "Sn", "Sn", "Sn", "Sn", "Sn", "Sn", "Sn", "Sn", "Sn", "Sn", "Sn", "Sn", "Sn", "Sn", "Sn", "Sn", "Sn", "Sn", "Sn", "Sn", "Sn", "Sn", "Sn", "Sn"], "positions_angstrom": [[-4.795, -11.188, 5.5], [-4.795, -7.992, 5.5], [-4.795, -4.795, 5.5], [-4.795, -1.598, 5.5], [-7.992, -11.188, 5.5], [-7.992, -7.992, 5.5], [-1.598, -4.795, 5.5], [-1.598, -1.598, 5.5], [-4.795, -14.385, 5.5], [-7.992, -14.385, 5.5], [-6.393, -12.787, 6.724], [-6.393, -9.59, 6.724], [-6.393, -6.393, 6.724], [-6.393, -3.196, 6.724], [-3.197, -12.787, 6.724], [-3.197, -9.59, 6.724], [-3.197, -6.393, 6.724], [-3.197, -3.196, 6.724], [-6.393, -15.983, 6.724], [-3.197, -15.983, 6.724], [-4.795, -11.188, 8.0], [-4.795, -7.992, 8.0], [-4.795, -4.795, 8.0], [-4.795, -1.598, 8.0], [-7.992, -11.188, 8.0], [-7.992, -7.992, 8.0], [-1.598, -4.795, 8.0], [-1.598, -1.598, 8.0], [-4.795, -14.385, 8.0], [-7.992, -14.385, 8.0], [-6.393, -12.787, 9.302], [-6.393, -9.59, 9.302], [-6.393, -6.393, 9.302], [-6.393, -3.196, 9.302], [-3.196, -12.787, 9.302], [-3.196, -9.59, 9.302], [-3.196, -6.393, 9.302], [-3.196, -3.196, 9.302], [-6.393, -15.983, 9.302], [-9.59, -15.983, 9.302], [-4.795, -11.188, 10.603], [-4.795, -7.992, 10.603], [-4.795, -4.795, 10.603], [-4.795, -1.598, 10.603], [-7.992, -11.188, 10.603], [-1.598, -7.992, 10.603], [-1.598, -4.795, 10.603], [-1.598, -1.598, 10.603], [-4.795, -14.385, 10.603], [-7.992, -14.385, 10.603], [-6.393, -12.786, 11.888], [-6.396, -9.589, 11.9], [-6.393, -6.392, 11.89], [-6.392, -3.192, 11.883], [-3.196, -12.786, 11.888], [-3.199, -9.589, 11.9], [-3.196, -6.393, 11.89], [-3.196, -3.192, 11.883], [-3.196, -0.003, 11.882], [-6.393, -0.003, 11.882], [-4.798, -11.18, 13.218], [-4.798, -8.0, 13.22], [-4.792, -4.78, 13.179], [-4.794, -1.597, 13.182], [-7.995, -11.18, 13.219], [-7.995, -8.0, 13.222], [-1.595, -4.78, 13.179], [-1.597, -1.597, 13.182], [-4.792, -14.398, 13.176], [-7.989, -14.398, 13.176], [-6.388, -12.808, 14.44], [-6.41, -9.591, 14.576], [-6.387, -6.37, 14.446], [-6.39, -3.185, 14.45], [-3.192, -12.807, 14.44], [-3.214, -9.59, 14.576], [-3.191, -6.37, 14.445], [-3.194, -3.185, 14.448], [-3.194, -0.006, 14.446], [-6.391, -0.006, 14.445], [-4.81, -11.296, 15.754], [-4.81, -7.886, 15.757], [-4.781, -4.777, 15.714], [-4.808, -1.592, 15.724], [-8.006, -11.298, 15.757], [-8.003, -7.887, 15.76], [-1.584, -4.779, 15.714], [-1.613, -1.594, 15.723], [-4.778, -14.397, 15.711], [-7.977, -14.398, 15.709], [-8.335, -17.558, 18.416], [-10.217, -14.865, 18.269], [-13.384, -20.269, 18.263], [-9.814, -25.557, 17.683], [-11.676, -22.954, 18.437], [-14.83, -28.14, 18.429], [-10.198, -20.224, 18.258], [-11.571, -17.538, 18.413], [-8.514, -22.932, 18.424], [-11.662, -28.106, 18.446], [-13.021, -25.53, 17.678], [-10.239, -30.799, 18.272], [-11.641, -17.651, 21.407], [-6.852, -14.933, 21.386], [-10.044, -20.3, 21.381], [-13.21, -25.604, 21.485], [-8.43, -23.016, 21.4], [-11.632, -28.278, 21.428], [-8.566, -17.415, 21.414], [-13.406, -30.749, 21.37], [-13.403, -20.136, 21.374], [-10.193, -25.439, 21.483], [-11.758, -22.767, 21.428], [-14.955, -28.026, 21.404], [-8.308, -17.868, 24.423], [-9.906, -15.204, 24.423], [-13.103, -20.532, 24.423], [-9.906, -25.86, 24.423], [-11.504, -23.196, 24.423], [-14.701, -28.524, 24.423], [-10.306, -19.866, 24.423], [-11.904, -17.202, 24.423], [-8.707, -22.53, 24.423], [-11.904, -27.858, 24.423], [-13.502, -25.194, 24.423], [-10.306, -30.522, 24.423], [-11.504, -17.868, 27.357], [-6.709, -15.204, 27.357], [-9.906, -20.532, 27.357], [-13.103, -25.86, 27.357], [-8.308, -23.196, 27.357], [-11.504, -28.524, 27.357], [-8.707, -17.202, 27.357], [-13.502, -30.522, 27.357], [-13.502, -19.866, 27.357], [-10.306, -25.194, 27.357], [-11.904, -22.53, 27.357], [-15.101, -27.858, 27.357]]}, "structure_relaxed_by_DFT": {"cell_angstrom": [[-6.393, 0.0, 0.0], [-3.197, -15.984, 0.0], [0.0, 0.0, 32.857]], "elements": ["Si", "Si", "Si", "Si", "Si", "Si", "Si", "Si", "Si", "Si", "Mo", "Mo", "Mo", "Mo", "Mo", "Mo", "Mo", "Mo", "Mo", "Mo", "Si", "Si", "Si", "Si", "Si", "Si", "Si", "Si", "Si", "Si", "Si", "Si", "Si", "Si", "Si", "Si", "Si", "Si", "Si", "Si", "Mo", "Mo", "Mo", "Mo", "Mo", "Mo", "Mo", "Mo", "Mo", "Mo", "Si", "Si", "Si", "Si", "Si", "Si", "Si", "Si", "Si", "Si", "Si", "Si", "Si", "Si", "Si", "Si", "Si", "Si", "Si", "Si", "Mo", "Mo", "Mo", "Mo", "Mo", "Mo", "Mo", "Mo", "Mo", "Mo", "Si", "Si", "Si", "Si", "Si", "Si", "Si", "Si", "Si", "Si", "Sn", "Sn", "Sn", "Sn", "Sn", "Sn", "Sn", "Sn", "Sn", "Sn", "Sn", "Sn", "Sn", "Sn", "Sn", "Sn", "Sn", "Sn", "Sn", "Sn", "Sn", "Sn", "Sn", "Sn", "Sn", "Sn", "Sn", "Sn", "Sn", "Sn", "Sn", "Sn", "Sn", "Sn", "Sn", "Sn", "Sn", "Sn", "Sn", "Sn", "Sn", "Sn", "Sn", "Sn", "Sn", "Sn", "Sn", "Sn"], "positions_angstrom": [[-4.795, -11.188, 5.5], [-4.795, -7.992, 5.5], [-4.795, -4.795, 5.5], [-4.795, -1.598, 5.5], [-7.992, -11.188, 5.5], [-7.992, -7.992, 5.5], [-1.598, -4.795, 5.5], [-1.598, -1.598, 5.5], [-4.795, -14.385, 5.5], [-7.992, -14.385, 5.5], [-6.393, -12.787, 6.724], [-6.393, -9.59, 6.724], [-6.393, -6.393, 6.724], [-6.393, -3.196, 6.724], [-3.197, -12.787, 6.724], [-3.197, -9.59, 6.724], [-3.197, -6.393, 6.724], [-3.197, -3.196, 6.724], [-6.393, -15.983, 6.724], [-3.197, -15.983, 6.724], [-4.795, -11.188, 8.0], [-4.795, -7.992, 8.0], [-4.795, -4.795, 8.0], [-4.795, -1.598, 8.0], [-7.992, -11.188, 8.0], [-7.992, -7.992, 8.0], [-1.598, -4.795, 8.0], [-1.598, -1.598, 8.0], [-4.795, -14.385, 8.0], [-7.992, -14.385, 8.0], [-6.393, -12.787, 9.302], [-6.393, -9.59, 9.302], [-6.393, -6.393, 9.302], [-6.393, -3.196, 9.302], [-3.196, -12.787, 9.302], [-3.196, -9.59, 9.302], [-3.196, -6.393, 9.302], [-3.196, -3.196, 9.302], [-6.393, -15.983, 9.302], [-9.59, -15.983, 9.302], [-4.795, -11.188, 10.603], [-4.795, -7.992, 10.603], [-4.795, -4.795, 10.603], [-4.795, -1.598, 10.603], [-7.992, -11.188, 10.603], [-1.598, -7.992, 10.603], [-1.598, -4.795, 10.603], [-1.598, -1.598, 10.603], [-4.795, -14.385, 10.603], [-7.992, -14.385, 10.603], [-6.392, -12.783, 11.904], [-6.395, -9.589, 11.924], [-6.393, -6.396, 11.905], [-6.391, -3.196, 11.892], [-3.196, -12.783, 11.904], [-3.198, -9.589, 11.924], [-3.196, -6.396, 11.905], [-3.195, -3.195, 11.892], [-3.194, -0.0, 11.891], [-6.391, -0.0, 11.891], [-4.796, -11.175, 13.254], [-4.796, -8.003, 13.255], [-4.792, -4.784, 13.196], [-4.791, -1.598, 13.189], [-7.993, -11.175, 13.254], [-7.993, -8.002, 13.256], [-1.595, -4.783, 13.196], [-1.594, -1.598, 13.189], [-4.791, -14.395, 13.193], [-7.988, -14.395, 13.192], [-6.387, -12.818, 14.46], [-6.41, -9.589, 14.65], [-6.39, -6.361, 14.465], [-6.387, -3.184, 14.46], [-3.192, -12.817, 14.461], [-3.215, -9.587, 14.653], [-3.192, -6.361, 14.463], [-3.19, -3.184, 14.46], [-3.189, -0.009, 14.456], [-6.387, -0.008, 14.455], [-4.815, -11.316, 15.791], [-4.813, -7.857, 15.795], [-4.774, -4.758, 15.741], [-4.813, -1.593, 15.727], [-8.01, -11.318, 15.792], [-8.01, -7.864, 15.796], [-1.577, -4.757, 15.742], [-1.61, -1.594, 15.727], [-4.771, -14.42, 15.736], [-7.969, -14.419, 15.733], [-8.362, -17.57, 18.37], [-10.285, -14.896, 18.289], [-13.458, -20.263, 18.288], [-9.878, -25.57, 17.818], [-11.628, -22.941, 18.388], [-14.792, -28.164, 18.388], [-10.282, -20.21, 18.29], [-11.614, -17.541, 18.367], [-8.474, -22.925, 18.377], [-11.63, -28.127, 18.406], [-13.086, -25.531, 17.805], [-10.315, -30.822, 18.295], [-11.658, -17.659, 21.369], [-6.871, -14.938, 21.357], [-10.055, -20.294, 21.342], [-13.176, -25.594, 21.375], [-8.422, -23.021, 21.37], [-11.619, -28.288, 21.4], [-8.577, -17.424, 21.37], [-13.417, -30.759, 21.332], [-13.42, -20.161, 21.343], [-10.149, -25.469, 21.368], [-11.735, -22.778, 21.397], [-14.926, -28.039, 21.376], [-8.31, -17.869, 24.411], [-9.909, -15.205, 24.411], [-13.105, -20.533, 24.411], [-9.909, -25.861, 24.411], [-11.507, -23.197, 24.411], [-14.704, -28.524, 24.411], [-10.308, -19.867, 24.411], [-11.907, -17.203, 24.411], [-8.71, -22.531, 24.411], [-11.907, -27.859, 24.411], [-13.505, -25.195, 24.411], [-10.308, -30.522, 24.411], [-11.507, -17.869, 27.344], [-6.712, -15.205, 27.344], [-9.909, -20.533, 27.344], [-13.105, -25.861, 27.344], [-8.31, -23.197, 27.344], [-11.507, -28.524, 27.344], [-8.71, -17.203, 27.344], [-13.505, -30.523, 27.344], [-13.505, -19.867, 27.344], [-10.308, -25.195, 27.344], [-11.907, -22.531, 27.344], [-15.103, -27.859, 27.344]]}, "work_of_adhesion_is_capped": "The calculated work to part is larger than the metal's own work of cohesion, so the work of adhesion is the latter. The work to part is the interface's, and a margin of under about 0.1 J/m² doesn't settle which would break first.", "run_times": ["search of a film's placings with PET-MAD (138 atoms): 76 s on 16 vCPUs (AMD EPYC).", "r²SCAN+rVV10 relaxation of a slab, 5 runs (48 to 138 atoms): 58 to 284 s each on 16 vCPUs (AMD EPYC, Intel Xeon)."]}